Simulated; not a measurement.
{"formula": "CoMn(PO4)2", "space_group": "P2_1/m", "property": "refractive index and optical absorption", "method": {"name": "r²SCAN+U by independent particles, moved to HSE06's gap, without excitons, local fields, phonons or spin–orbit coupling", "program": "dft", "known_error": "We have no test on magnets, and in our tests on 54 other crystals with direct gaps over 1.2 eV, it missed the refractive index measured below the gap by 3% on average."}, "notes": ["The onsets share the error of HSE06's gap. In our tests on 44 magnetic insulators of 3d metals, HSE06 missed the measured gap, mostly an edge of absorption, by 0.7 eV on average, and was usually too wide.", "The remaining notes are on the crystal's structure and ground state.", "In our tests on oxides, the gap in r²SCAN with a U missed measured ones by 0.5 eV on average, and was about as often too wide as too narrow.", "r²SCAN+U can choose the wrong magnetic order, or give one to a crystal that really has none."], "caution": "Some of these results are doubtful; see the notes after them.", "values": {"refractive_index_at_long_wavelengths": 2.0, "electronic_permittivity": 4.02, "refractive_index_at_589_nm": 2.2, "refractive_index_at_589_nm_by_polarisation": {"at 33° from a": 2.1, "at 34° from c": 2.16, "along b": 2.33}, "birefringence_at_long_wavelengths": 0.115, "birefringence_at_589_nm": 0.234, "abbe_number": null, "onset_of_direct_absorption_at_1_per_μm_eV": 2.23, "onset_above_band_gap_eV": 0.01, "onset_of_direct_absorption_at_10_per_μm_eV": 2.84, "direct_absorption_at_589_nm_per_μm": 0, "efficiency_of_an_ideal_solar_cell_0.5_μm_thick_by_direct_absorption_percent": 15.7}, "structure": {"cell": {"a": 4.738, "b": 5.809, "c": 9.732, "beta": 91.42}, "sites": [["Co", "2e", 0.0687, 0.25, 0.2803], ["Mn", "2e", 0.4264, 0.25, 0.7823], ["P", "2e", 0.6034, 0.25, 0.0934], ["P", "2e", 0.8944, 0.25, 0.5942], ["O", "2e", 0.2147, 0.25, 0.6192], ["O", "2e", 0.2889, 0.25, 0.1142], ["O", "2e", 0.6628, 0.25, 0.9395], ["O", "2e", 0.8309, 0.25, 0.4414], ["O", "4f", 0.247, 0.5421, 0.3319], ["O", "4f", 0.2411, 0.5456, 0.8334]], "relaxed_in": "r²SCAN+U (U = 2.3 eV on Co and 1.7 eV on Mn)", "starting_structure": "a calculated one from the Materials Project"}, "ground_state": {"method": "r²SCAN+U", "program": "dft", "energy_above_hull_meV_per_atom": 33, "magnetic_order": "antiferromagnetic", "kind_of_order_is_decided_in_this_method": false}, "notes_on_the_results": {"notes": ["Every transition is moved up by 1.24 eV, which makes the least direct gap 2.23 eV, as in HSE06. That is also its band gap.", "The transition across r²SCAN+U's least direct gap is weak: its Kane energy 2|p|²/m is 0.10 eV, as a mean over polarisations. That is summed over the 2 transitions within about 0.03 eV of the lowest. No transition at that point up to 3.0 eV higher has a mean Kane energy of 1 eV.", "Some polarisation reaches 1 per μm at 2.23 eV, and at 2.73 eV all of them do, a spread of 0.50 eV. The first polarisation lies along b and the last nearly perpendicular to the ab plane, 90° apart.", "Up to 9 eV, the mean ε₂, smoothed by 0.1 eV, has peaks of 3.3 at 3.2 eV and 2.1 at 6.5 eV.", "The mean index rises by 0.2342 from 656 to 486 nm, for an Abbe number of 5.1, which doesn't count, since the crystal absorbs at or near those wavelengths.", "Sunlight (AM1.5G) offers 10.2 mA/cm² above the band gap of 2.23 eV, of which a film 500 nm thick on a mirror, with no reflection at its front, absorbs 8.9. With only the radiative loss of a perfect absorber with that gap, a film's efficiency would be 15.7%. That is as uncertain as the absorption near the edge.", "The shift exceeds the gap that it corrects, so the strength of the absorption near the edge is uncertain. Where that absorption is strong, the index is uncertain too, even at long wavelengths. In a magnet one shift for all transitions is crude, and those within an ion's own shell, which colour many such crystals, are missing."]}, "run_times": {"this_property": ["HSE06 single point with band energies (48 atoms, 18 k-points, bands at 7 k-points, spin-polarised): 2.1 min on 32 vCPUs (Intel Xeon).", "r²SCAN+U single point with independent-particle optics (48 atoms, 84 k-points, 42-point k-mesh for the optics, 344 bands, k·p interpolation between the k-points, spin-polarised): 2.5 min on 16 vCPUs (AMD EPYC).", "r²SCAN+U single point with independent-particle optics (48 atoms, 84 k-points, 1 k-point for the optics, 99 empty bands, spin-polarised): 3.3 min on 16 vCPUs (AMD EPYC).", "Together these used 2.7 vCPU-hours."]}}